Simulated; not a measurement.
{"material": "amorphous Zr₉₂Ba₈ oxide", "family": "amorphous high-κ oxides", "design": {"base": "Zr", "second": "Ba", "second_percent": 8, "third": null, "third_percent": 0, "fourth": null, "fourth_percent": 0, "nitrogen": 0}, "nominal_atomic_percent": {"Ba": 2.74, "O": 65.75, "Zr": 31.51}, "method": "The learned potential PET-MAD-S 1.6 cooled 6 melts of about 100 atoms (starting temperature 3800 to 4400 K) at 83 to 270 K/ps, with its pressure corrected to DFT's, to 45% of their starting temperature, and then to 300 K in a few ps. r²SCAN+rVV10 then relaxed each glass's atoms and volume at 0 K. Springs kept the hot anions from pairing. So fast a quench leaves more disorder than a real glass has, and the composition may really crystallise or unmix. VASP then calculated the cells in r²SCAN+rVV10 at one k-point, without spin. A cell counts as relaxed if no force is over 0.15 eV/Å. A learned potential proposes how the ions follow a strain or a field, and directions in which it slides are pinned. That can leave one cell's modulus a fifth too high. The moduli are Voigt's averages, an upper bound. Neighbours are counted within 1.32 times the cation's usual distance to its three nearest anions, and their means are over the cations. The mean bond length averages each kind of bond's median. The formation energy is from the elements' crystals and molecules, whose runs had their own cutoff and k-meshes, with no correction. The electrons' responses are plain r²SCAN's. The spectrum is of independent electrons on a finer mesh, with the empty bands raised by HSE06's shift. Tauc's line is fitted where α is 30,000 to 200,000 per cm, and no gap is given where it ends well below the cells' lowest transitions. The index is at 633 nm, from ε∞ in a finite field, with that spectrum's dispersion.", "check_against_measurements": {"summary": "Against measurements on dense films and bulk glasses of oxides and oxynitrides, this method's mean error, and its root-mean-square error in a change, were: density 1% low and 5% (45 cases); Young's modulus 18% low and 21% (29 cases); index 1% high and 3% (34 cases); dielectric constant κ 3% low and 37% (76 cases); Tauc gap 13% low and 23% (31 cases, and 1 with no value). Over amorphous materials of all sorts, they were 1% high and 2% for 50 bond lengths, and 1% high and 13% for 53 coordination numbers. No formation energy or thermal conductivity was compared.", "properties": {"density": {"bar": "met", "least_change_taken_as_resolved": "12%"}, "Young's modulus": {"bar": "missed, with an error in a change of 21% (23% among films), against a bar of 11% and 64% for predicting no change", "least_change_taken_as_resolved": "26%"}, "refractive index": {"bar": "missed, with an error in a change of 4.1% among films, against a bar of 3.5% and 19% for predicting no change", "least_change_taken_as_resolved": "7%"}, "dielectric constant κ": {"bar": "missed, with an error in a change of 37% (45% among films), against a bar of 15% and 90% for predicting no change", "least_change_taken_as_resolved": "57%"}, "Tauc gap": {"bar": "missed, with an error in a change of 23%, against a bar of 9% and 39% for predicting no change", "least_change_taken_as_resolved": "26%"}, "mean bond length": {"bar": "missed, with an error in a change of 2.7% among films, against a bar of 2% and 22% for predicting no change", "least_change_taken_as_resolved": "4%"}, "mean coordination number": {"bar": "missed, with an error in a change of 13% (15% among films), against a bar of 10% and 69% for predicting no change", "least_change_taken_as_resolved": "17%"}}}, "known_limit": "In the comparison with measurements, five of nine films with much La or Zr had a calculated κ of 1.6 to 1.8 times the measured one, though two of LaLuO₃ had a third too little. So a rise in κ that comes from adding either may not be real.", "density_g_per_cm3": {"mean": 5.429, "standard_error": 0.068, "cells": 6}, "youngs_modulus_gpa": {"mean": 119.804, "standard_error": 4.695, "cells": 6}, "refractive_index": {"mean": 2.142, "standard_error": 0.017, "cells": 4}, "static_dielectric_constant": {"mean": 22.833, "standard_error": 1.02, "cells": 4}, "tauc_gap_ev": {"mean": 5.095, "standard_error": 0.046, "cells": 4}, "mean_coordination": {"mean": 6.615, "standard_error": 0.049, "cells": 6}, "mean_bond_length_angstrom": {"mean": 2.202, "standard_error": 0.005, "cells": 6}, "formation_energy_ev_per_atom": {"mean": -3.641, "standard_error": 0.004, "cells": 6}, "reuss_lower_bound_on_youngs_modulus_gpa": 97.207, "neighbours": {"Ba": {"O": {"number": 8.625, "median_distance_angstrom": 2.846}}, "O": {"Ba": {"number": 0.35, "median_distance_angstrom": 2.846}, "Zr": {"number": 3.091, "median_distance_angstrom": 2.13}}, "Zr": {"O": {"number": 6.444, "median_distance_angstrom": 2.13}}}, "spectrum": {"note": "Near and below the gap it includes the defect states that so fast a quench leaves.", "photon_energy_ev": [4.1, 4.6, 5.1, 5.6, 6.1, 6.6, 7.1, 7.6, 8.1], "epsilon_2": [0.0, 0.0, 0.042, 0.46, 1.654, 3.415, 4.893, 5.666, 5.888]}, "notes_on_the_results": {"remarks": ["1 of the 6 melts showed Bragg peaks at first, and ended amorphous only when cooled again, faster.", "HSE06's highest filled and lowest empty levels at Γ, which may be a defect's, lie 4.91, 5.24, 5.02, 4.80 eV apart in the cells. It puts the six levels on each side of the gap 1.12 eV further apart, on average, than r²SCAN does.", "Tauc's line is fitted to the cells' mean r²SCAN spectrum of independent electrons, raised by that much, where α is 30,000 to 200,000 cm⁻¹. α first reaches 10,000 cm⁻¹ at 5.25 eV and 100,000 cm⁻¹ at 5.85 eV.", "The cells' own indices are 2.184, 2.106, 2.121, 2.154, and those cells' mean density is 5.431 g/cm³."]}, "run_times": ["melt and quench on the learned potential PET-MAD-S 1.6 (with VASP's single points, to correct its pressure), 6 runs (99 to 102 atoms): 6,156 to 12,472 s each on 4 vCPUs (AMD EPYC).", "r²SCAN+rVV10 relaxation in VASP, 6 runs (99 to 102 atoms): 399 to 910 s each on 16 vCPUs (AMD EPYC).", "r²SCAN response to a field in VASP, 4 runs (99 to 102 atoms): 2,550 to 3,285 s each on 16 vCPUs (AMD EPYC).", "r²SCAN+rVV10 force constants in VASP, 4 runs (99 to 102 atoms): 492 to 794 s each on 16 vCPUs (AMD EPYC).", "r²SCAN+rVV10 elastic constants in VASP, 6 runs (99 to 102 atoms): 607 to 2,295 s each on 16 vCPUs (AMD EPYC, Intel Xeon).", "HSE06 levels in VASP, 4 runs (99 to 102 atoms): 149 to 433 s each on 16 vCPUs (AMD EPYC, Intel Xeon).", "r²SCAN optical spectrum in VASP, 4 runs (99 to 102 atoms): 1,072 to 1,407 s each on 16 vCPUs (AMD EPYC, Intel Xeon)."]}